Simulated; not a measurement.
{"formula": "Ba2YPd4Sn3", "space_group": "P-4m2", "property": "Bader charges", "method": {"name": "r²SCAN, with Bader's analysis of the density", "program": "our DFT code", "known_error": "In our tests on over 100 crystals, our DFT code's and VASP's mean charges of an element differed by 0.01 e in the median, and by about 0.3 e at most, in perchlorates, where our DFT code's match a calculation with all the electrons."}, "notes": ["Sites are numbered by element in the order of the structure's list, and are given only where an element's atoms differ by 0.05 e or more.", "A Bader charge is not an oxidation state: in a salt it's usually smaller, and in an alloy it also counts how the atoms share the space.", "Our own script averages the atoms' charges, and gives any maximum of the density on a bond between two like atoms of a non-metal or metalloid to those atoms.", "Electrons between the atoms, as in an electride, count as an atom's unless the density has a maximum there.", "The values leave out spin–orbit coupling."], "structure": {"cell": {"a": 4.723, "c": 11.28}, "sites": [["Ba", "2g", 0, 0.5, 0.2667], ["Y", "1a", 0, 0, 0], ["Pd", "1c", 0.5, 0.5, 0.5], ["Pd", "1d", 0, 0, 0.5], ["Pd", "2g", 0, 0.5, 0.8577], ["Sn", "1b", 0.5, 0.5, 0], ["Sn", "2g", 0, 0.5, 0.6153]], "relaxed_in": "r²SCAN", "starting_structure": "a calculated one from the Alexandria database"}, "values": {"mean_charges_e": {"Ba": 1.24, "Y": 1.58, "Pd": -0.97, "Sn": -0.06}, "charges_of_unlike_sites_e": {"Pd1": -0.73, "Pd2": -0.74, "Pd3": -1.22, "Sn1": -0.46, "Sn2": 0.14}, "mean_basin_volumes_Å3": {"Ba": 26.9, "Y": 17.7, "Pd": 25.6, "Sn": 25.9}}, "ground_state": {"method": "r²SCAN", "program": "our DFT code", "energy_above_hull_meV_per_atom": 68, "magnetic_order": "none"}, "run_times": {"this_property": ["Our DFT code, r²SCAN single point with Bader charges (10 atoms, 384 k-points): 62 s on 4 vCPUs (AMD EPYC)."]}}